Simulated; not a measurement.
{"formula": "BiBr2Cl", "space_group": "C2/m", "property": "lattice thermal conductivity", "of": {"temperature_K": 600}, "method": {"name": "the phonons' Boltzmann equation with three-phonon, four-phonon and isotope scattering, and wave-like tunnelling between branches, on forces from r²SCAN+rVV10", "program": "The DFT code, phono3py 4.13 and FourPhonon 1.3, with our own scripts for the force constants", "known_error": "In our tests near 300 K, some in PBEsol, crystals that were too anharmonic for this method or had imaginary modes came out at 0.3 to 4 times the measured value."}, "notes": ["Br and Cl are ordered here on sites with like surroundings, over which a real sample may mix them at random. The conductivity is the ordered model's. Scattering by disorder is left out, so the disordered alloy's may be several times lower, above all where it mixes unlike masses.", "Wavevectors q are in the reciprocal axes of the conventional cell. After ≡ comes the shortest equivalent one.", "The vibrations are calculated without spin–orbit coupling, which can shift them with such heavy atoms.", "The remaining notes are on the crystal's structure and ground state.", "Without spin–orbit coupling, the gap in r²SCAN+rVV10 of a compound of Pb, Bi or Po can be far wider than the real one, as it is in PbTe and Bi₂Te₃.", "With spin–orbit coupling a gap in r²SCAN+rVV10 is usually too narrow, so it needn't be nearer the real one than the gap without."], "caution": "Some of these results are doubtful; see the notes after them.", "structure": {"cell": {"a": 7.15, "b": 12.079, "c": 6.732, "beta": 110.19}, "sites": [["Bi", "4g", 0, 0.1661, 0], ["Br", "8j", 0.2465, 0.1671, 0.7414], ["Cl", "4i", 0.2235, 0, 0.2469]], "relaxed_in": "r²SCAN+rVV10", "starting_structure": "a calculated one, made by putting other elements into a structure from the Materials Project or the Crystallography Open Database and relaxing it with the learned potential PET-OMat"}, "values": {"conductivity_W_per_m_K": null}, "ground_state": {"method": "r²SCAN+rVV10", "program": "dft", "energy_above_hull_meV_per_atom": 13, "magnetic_order": "none"}, "notes_on_the_results": {"notes": ["The conductivity isn't settled, since in displacements as large as thermal motion's at 600 K the cubic forces are 33.6% of the harmonic ones, and we trust force constants of the lattice at rest only up to 30%. The fitted force constants give no imaginary phonon.", "Its phonons' widths are on average 18.9% of their frequencies, counting none as over 100%, where we trust this perturbation theory only up to 8%. Without four-phonon scattering, whose calculated rates are unsure once they are so high, the mean width would be 10.3%. Much of the heat would pass by tunnelling between modes, which this method overestimates in a crystal of weakly bound layers, chains or molecules. The solution itself came to 0.32 W/(m K), as a mean over directions. That and the figures below may be far off, and count as no values. In our tests, crystals that were too anharmonic mostly came out at 0.4 to 0.9 times their measured conductivities, but CuI at 4 times. The force constants were fitted to the forces in 178 randomly displaced supercells, with Born charges found by perturbation theory with r²SCAN.", "By direction, the solution came to 0.37 W/(m K) along a, 0.36 along b and 0.25 along c, and its principal values are 0.23, 0.36 and 0.37. The lowest lies 2° from the normal to a and b. The lowest isn't settled, since much of it is tunnelling between modes, which this method overestimates across weakly bound layers or chains.", "The heat capacity is 1.21 MJ/(m³ K). In displacements as large as classical thermal motion's, the cubic forces are 34% of the harmonic ones. The strongest bonds set that figure, which says little of a loosely held atom. Over all the modes, most of which carry little heat, the phonons' widths are on average 18.9% of their frequencies, and would be 10.3% without four-phonon scattering. Four-phonon collisions make 35% of the scattering of those that carry the heat.", "Half of the heat is carried by phonons below 20 cm⁻¹, and nine tenths below 129, in a spectrum that reaches 231 and whose widest gap runs from 83 to 97. Half is carried by free paths of over 2.4 nm, in modes that hold 2.1% of the heat capacity. Half is carried by phonons that are faster than 1.0 km/s, and half by those that live longer than 2.2 ps. These medians follow whichever modes still carry the heat, so more scattering can raise them.", "By frequency, in steps of 20 cm⁻¹ from zero, the shares of the heat are 49, 24, 8, 4, 0, 3, 4, 2 and 2%, with 4% above 180. By branch, counted from the lowest at each wavevector, the first 6 carry 21, 23, 24, 6, 2 and 2%, and the other 18 together 23%.", "These are the 8 modes with the largest shares of the heat on this mesh of 1,210 wavevectors, each with its number of equivalent wavevectors, its frequency, speed and lifetime, and their joint share: branch 3 at q = (1/11, 0, 0), ×2, 9 cm⁻¹, 1.9 km/s, 19 ps, 2.0%; branch 3 at q = (0, 1/5, 0), ×2, 13 cm⁻¹, 2.3 km/s, 9.5 ps, 1.9%; branch 3 at q = (0, 0, 1/11), ×2, 9 cm⁻¹, 1.8 km/s, 16 ps, 1.6%; branch 3 at q = (1/11, 1/5, 0), ×4, 14 cm⁻¹, 2.0 km/s, 7.2 ps, 1.6%; branch 3 at q = (0, 1/5, 1/11), ×4, 14 cm⁻¹, 2.0 km/s, 6.5 ps, 1.6%; branch 3 at q = (1/11, 0, −1/11), ×2, 10 cm⁻¹, 1.9 km/s, 12 ps, 1.3%; branch 2 at q = (1/11, 0, −1/11), ×2, 6 cm⁻¹, 1.2 km/s, 29 ps, 1.2%; branch 3 at q = (1/11, 1/5, −1/11), ×4, 15 cm⁻¹, 1.9 km/s, 5.3 ps, 1.1%. The modes nearest Γ also stand for the longer waves that the mesh misses, so their shares, and those of the lowest frequencies, depend on the mesh. The four-phonon rates are sampled at random, so the lifetime and share of a mode that is scattered mostly that way can be far off.", "It would be 27% higher without four-phonon scattering, the same with one isotope of each element, and the same by relaxation times, which treat every collision as resisting the flow. Tunnelling between modes gives 56% of it, or 0.18 W/(m K), which is left out of the shares of the heat above. Our own correction for the longest sound waves, which phono3py's mesh samples poorly, gives 4% of the conductivity. In grains of 100 nm, whose walls scatter every phonon, it is 0.31 W/(m K), or 97% as much. That includes 0.18 W/(m K) of tunnelling, which was calculated again with the walls' scattering added to the modes' widths. Of the heat in those grains, tunnelling aside, half is carried below 22 cm⁻¹ and nine tenths below 132, and the lowest three branches carry 66%. Tunnelling isn't calculated again for the mean values without four-phonon scattering and with one isotope of each element, but is held at 0.18 W/(m K).", "By the fitted force constants, the lowest optical mode at Γ is 34 cm⁻¹, with 49% of its kinetic energy on Br and 46% on Bi; and the lowest mode of the waves that double the cell, at the zone-boundary point q = (1, 0, 0) ≡ (0, 1, 0), is 8 cm⁻¹, with 63% of its kinetic energy on Br and 35% on Bi. Under 40 cm⁻¹ the fit can be off by tens of cm⁻¹, and can hide a weak instability. A mode can be low because its atoms are heavy, so these shares needn't show which atom is held most loosely.", "At 600 K its phonons are strongly damped. Heat then also shifts their frequencies, which is left out, and can change the value by a third or more.", "Its harmonic spectrum, by frozen waves, leaves it unsettled whether any mode is imaginary.", "The remaining notes are on the crystal's structure and ground state.", "Learned potentials relaxed some other structures of this formula and put them higher, and DFT didn't calculate them, so one may still be lower."]}, "run_times": {"this_property": ["Drawing of randomly displaced supercells: 1 s on 4 vCPUs (AMD EPYC).", "r²SCAN+rVV10 single point, 56 runs: from 4 s (40 atoms, 4 k-points) to 23 s (40 atoms, 9 k-points) on 16 vCPUs, summing to 8.9 min.", "r²SCAN+rVV10 single point, 126 runs: from 14 s (24 atoms, 4 k-points) to 36 s (32 atoms, 4 k-points) on 4 vCPUs (Intel Xeon), summing to 52 min.", "r²SCAN DFPT permittivity and Born charges with their ground state (8 atoms, 36 k-points, further k-points of its own for the field's response): 13 s on 16 vCPUs (Intel Xeon).", "phono3py and FourPhonon, phonon Boltzmann transport with three-phonon scattering and randomly sampled four-phonon processes, after a fit of force constants to given forces (8 atoms, 1,210 three-phonon q-points): 10 min on 16 vCPUs (AMD EPYC).", "Together these used 8.6 vCPU-hours."]}}